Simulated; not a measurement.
{"formula": "CuP2O6", "space_group": "C2/c", "property": "vacancy", "of": {"defect": "P vacancy", "site": ["P", "8f", 0.1865, 0.0052, 0.1959], "charge": 0}, "method": {"name": "r²SCAN supercell, relaxed in a fixed cell", "program": "dft", "known_error": "In 25 pure metals the vacancy's energy was 0.3 eV from the measured one on average and up to 1.1 eV off, and five vacancies other than O's in compounds with a gap were 0.2 to 1.1 eV too low; no alloy or metallic compound was checked, and of magnetic compounds only two oxides, whose O vacancies were 0.3 and 0.9 eV too high."}, "notes": ["It is in an antiferromagnetic supercell of 108 atoms that repeats every 9.5 Å.", "In the compound the chemical potential of P is at most its element's, and wherever it is lower, the vacancy costs less by as much.", "Only the neutral defect was calculated, though in a crystal with a gap a charged one may cost less.", "An element's sites are numbered in the order in which the structure lists them.", "The remaining notes are on the crystal's structure and ground state.", "r²SCAN can choose the wrong magnetic order, or give one to a crystal that really has none."], "caution": "The crystal's structure or ground state is in some doubt; see the notes after the results.", "structure": {"cell": {"a": 12.777, "b": 8.054, "c": 9.526, "beta": 118.61}, "sites": [["Cu", "4c", 0.25, 0.25, 0], ["Cu", "4e", 0, 0.5544, 0.25], ["P", "8f", 0.0113, 0.2432, 0.4769], ["P", "8f", 0.1865, 0.0052, 0.1959], ["O", "8f", 0.0364, 0.2674, 0.9078], ["O", "8f", 0.0451, 0.3882, 0.4127], ["O", "8f", 0.0823, 0.1329, 0.1685], ["O", "8f", 0.125, 0.1245, 0.5528], ["O", "8f", 0.2196, 0.4078, 0.8284], ["O", "8f", 0.2263, 0.0705, 0.8542]], "relaxed_in": "r²SCAN", "starting_structure": "a measured one from the Crystallography Open Database"}, "values": {"formation_energy_with_its_atom_put_in_its_element_eV": 10.64, "the_same_with_no_atom_moved_eV": 14.5, "element_as": "black P (space group Cmce; measured enthalpies usually start from red P or else from white P, which lies higher)", "change_of_net_moment_muB": 3.0}, "ground_state": {"method": "r²SCAN", "program": "dft", "energy_above_hull_meV_per_atom": 0, "magnetic_order": "antiferromagnetic", "kind_of_order_is_decided_in_this_method": false}, "notes_on_the_results": {"notes": ["Of the sites that DFT relaxed, the cheapest is P2.", "Relaxing moves the nearest atoms: 4 O by between 0.15 Å inwards and 0.17 Å outwards. That counts only the distance from the site, and the whole move is up to 1.66 Å. The distances that shorten by 0.4 Å or more, to under 3.6 Å, are 1 O–O from 2.53 to 1.20 Å, 1 Cu–O from 4.32 to 2.82 Å, 1 O–P from 4.10 to 3.04 Å, 1 O–O from 3.50 to 2.78 Å, 1 O–O from 4.40 to 2.93 Å, 1 O–O from 3.46 to 2.98 Å and 2 more, which may include new bonds.", "The crystal's gap in r²SCAN is 1.70 eV, and the vacancy leaves 3.0 empty states in it, about 1.0 eV above the valence band. Further empty levels lie down to about 0.2 eV under the conduction band, and its filled levels lie up to about 0.2 eV above the valence band.", "A learned potential (PET-OMat) gave DFT its first guesses. It also pushed the atoms around this vacancy to look for other minima, and the lowest that it reached in that way led DFT to the form that counts. Such a search can miss a still lower one. 30 further starting structures for DFT, on three of the sites, had a new bond or two between the vacancy's anions, or one anion moved into the empty site. Those gave no clearly lower form. Also relaxed: another P2 from a pushed guess, 0.01 eV higher (its largest move is O's 1.66 Å and its shortest new contact is O–O at 1.20 Å); another P2 from a starting structure with bonded anions, 0.13 eV higher (its largest move is O's 1.54 Å and its shortest new contact is O–O at 1.21 Å); another P2 from a starting structure with bonded anions, 0.17 eV higher (its largest move is O's 1.51 Å and its shortest new contact is O–O at 1.21 Å); P2 from a starting structure with bonded anions, 0.18 eV higher; another P2 from a starting structure with an anion in the empty site, 0.21 eV higher; P2 from a starting structure with an anion in the empty site, 0.22 eV higher; P2 from a starting structure with an anion in the empty site, 0.35 eV higher; P1 from a starting structure with an anion in the empty site, 0.57 eV higher; P1 from a pushed guess, 0.57 eV higher; another P1 from a pushed guess, 0.64 eV higher; P1 from a starting structure with an anion in the empty site, 0.64 eV higher; another P2 from a starting structure with an anion in the empty site, 0.76 eV higher; and 24 more.", "The remaining notes are on the crystal's structure and ground state.", "The magnetic order is undecided, since the lowest states are too close to rank with confidence.", "The gap depends on the order: in r²SCAN and on the same k-points, another state, with a net moment of 0.5 μB per formula unit, has a gap that is 0.06 eV narrower.", "Without a U, the gap in r²SCAN of a compound with moments on an open d shell can be several times too narrow."]}, "run_times": {"this_property": ["The learned potential PET-OMat, relaxations of a supercell with a vacancy (107 atoms, 4 defect positions): 6.3 min on 16 vCPUs (Intel Xeon).", "r²SCAN relaxation in a fixed cell, 41 runs (6 k-points, spin-polarised): from 79 s (108 atoms, 7 steps) to 8.6 min (107 atoms, 38 steps) on 16 vCPUs (AMD EPYC), summing to 2.3 h.", "r²SCAN single point, 16 runs (spin-polarised): from 21 s (36 atoms, 18 k-points) to 2.4 min (107 atoms, 16 k-points) on 16 vCPUs (AMD EPYC), summing to 21 min.", "Together these used 44 vCPU-hours.", "Its runs, timed or not, include those on the perfect crystal, but not any shared ones behind its element's energy."]}}